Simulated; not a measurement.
{"formula": "Co4Ni7Rh", "space_group": "P-1", "property": "magnetocrystalline anisotropy and orbital moments", "method": {"name": "r²SCAN with spin–orbit coupling, in the projected form, by second variation, summed by tetrahedra, without the spins' canting", "program": "dft", "known_error": "On 20 ferromagnetic metals in our tests, given their measured structures and orders, it had the measured easy direction for 16 and the anisotropy constant within a factor of two for 10, but another order can reverse its sign. r²SCAN has no unique form for spins that can tilt. On 60 random magnets with small cells, in the DFT code but with smearing, older PAW data and coarser k-meshes, the spin–orbit part in its multicollinear form, which we trust less, differed from the projected form's by a median of 21%, and had the other sign for 6."}, "notes": ["The anisotropy field is 2K/M, the magnetic hardness is √(K/μ₀M²), and the bound on the energy product is for a coercivity as large as that field.", "The anisotropy is for 0 K, and includes the dipolar energy. We haven't tested the orbital moments against measurements.", "An element's sites are numbered as they come in the structure.", "The remaining notes are on the crystal's structure and ground state.", "r²SCAN puts the magnetic metals Cr, Fe and Co too low in energy beside many of their compounds, so one that has been made can seem unstable, most of all where that element is among its competing phases.", "r²SCAN can give a metal moments that are too large, or that the real one lacks, and can choose the wrong order."], "caution": "The crystal's structure or ground state is in some doubt; see the notes after the results.", "structure": {"cell": {"a": 4.266, "b": 5.043, "c": 6.512, "alpha": 79.05, "beta": 72.68, "gamma": 89.78}, "sites": [["Co", "2i", 0.0037, 0.6681, 0.3391], ["Co", "2i", 0.4994, 0.0841, 0.6632], ["Ni", "1a", 0, 0, 0], ["Ni", "2i", 0.0006, 0.838, 0.6639], ["Ni", "2i", 0.4984, 0.4157, 0.337], ["Ni", "2i", 0.4991, 0.7571, 0.9994], ["Rh", "1c", 0, 0.5, 0]], "relaxed_in": "r²SCAN", "starting_structure": "a calculated one from the Alexandria database"}, "values": {"anisotropy_constant_MJ_per_m3": 0.36, "anisotropy_energy_meV_per_magnetic_atom": 0.027, "easy_axis": "[0.79 1 −0.71]", "hard_axis": "[1 −0.16 0.30]", "direction_is_clear_of_the_k_point_error": true, "anisotropy_field_T": 0.75, "magnetic_hardness_parameter": 0.56, "bound_on_the_energy_product_kJ_per_m3": 291, "spin_magnetisation_T": 1.21, "orbital_moments_μB": {"spins along [0.79 1 −0.71]": {"Co1": 0.081, "Co2": 0.082, "Ni1": 0.049, "Ni2": 0.053, "Ni3": 0.052, "Ni4": 0.052, "Rh": 0.055}, "spins along [−0.71 1 0.86]": {"Co1": 0.08, "Co2": 0.078, "Ni1": 0.048, "Ni2": 0.049, "Ni3": 0.051, "Ni4": 0.048, "Rh": 0.054}}}, "ground_state": {"method": "r²SCAN", "program": "dft", "energy_above_hull_meV_per_atom": 18, "magnetic_order": "ferromagnetic"}, "notes_on_the_results": {"notes": ["Spin–orbit coupling is added to the collinear state by second variation. In r²SCAN the spin moments within atomic spheres are Co1 2.03, Co2 2.05, Ni1 0.78, Ni2 0.81, Ni3 0.82, Ni4 0.82, Rh 0.80 μB. The magnetic atoms are taken to be those of Co1, Co2, Ni1, Ni2, Ni3 and Ni4.", "The easiest direction is [0.79 1 −0.71]. Spins along [−0.71 1 0.86] cost 0.0270 meV per magnetic atom more, and along [1 −0.16 0.30], the hardest, 0.0594. The barrier between the first two is K = 0.362 MJ/m³, to within about 0.040 from the k-points and how they are summed.", "In meV per magnetic atom, the energy along [−0.71 1 0.86] less that along [0.79 1 −0.71] is made of +0.0273 from spin–orbit coupling in second variation with smearing, −0.0004 from removing the smearing and +0.0001 from the dipolar fields between the atoms (without a sample's shape). Half the change in each element's spin–orbit energy is Co +0.0243, Ni −0.0026, Rh +0.0056. That splits what two elements cause together equally between them, and would add up to the first part if second order were exact.", "Orbital moments are means over a site's atoms, projected on orthogonalised (Löwdin) atomic orbitals, in second variation, and positive where parallel to the atom's spin.", "The dipolar part is summed over the spin density of the run without spin–orbit coupling. It leaves out each atom's field on itself, taking an atom to be all the points that lie nearest to it. With touching spheres as the atoms, it would be +0.0000 meV per magnetic atom, in place of +0.0001.", "In its projected form, r²SCAN sees the spin density only along the direction that is being tested, so a tilt of the spins away from that direction has no exchange field. Symmetry lets the spins cant when they lie along some of these directions. The projected form leaves out the energy of that canting, which can exceed the whole anisotropy, and reverse its sign.", "The finest k-mesh has 2,560 points. The directions' energies are summed on it by tetrahedra, which have no smearing but converge more slowly with the k-mesh. The density, the spin and orbital moments and the elements' shares have a Gaussian smearing of 0.1 eV. The PAW data and the cutoff, of 561 eV, are the defaults of the DFT code.", "The remaining notes are on the crystal's structure and ground state.", "The ground state leaves out spin–orbit coupling, which is strong on Rh, and can change or remove the moments, and with them the order and any gap."]}, "run_times": {"this_property": ["r²SCAN single point (12 atoms, 320 k-points, spin-polarised): 3.2 min on 8 vCPUs (Intel Xeon).", "NumPy and SciPy, dipolar sum over the spin density: 8 s on 8 vCPUs (Intel Xeon).", "r²SCAN single point with force-theorem magnetic anisotropy, continued from the converged state (12 atoms, 320 k-points, 2,560-point k-mesh for the non-self-consistent bands, spin-polarised): 43 min on 8 vCPUs (Intel Xeon).", "Together these used 6.2 vCPU-hours."]}}